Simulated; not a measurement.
{"formula": "V3AuN", "space_group": "Imma", "property": "Mössbauer parameters", "of": {"nucleus": "197Au"}, "method": {"name": "r²SCAN", "program": "dft", "known_error": "Those of linear gold(I) were 11 to 38% too small, and those of square-planar gold(III) up to 1.9 mm/s off, most of all where the measured one is near zero. These runs use the DFT code's usual PAW data, as the ground state did."}, "notes": ["The hyperfine field rests on the calculated magnetic order, leaves out its orbital and dipolar parts, which can be as large, and isn't given as a value. It has hardly been tested at this nucleus, and may be several times off.", "Spin–orbit coupling is left out, which can move the gradients at and beside Au. In our tests it moved some heavy elements' by next to nothing, and Bi's in Bi₂Se₃ by over half.", "The gradients are those of the magnetic state, whose order, uneven filling of the orbitals or slight distortion can give a site a gradient or an asymmetry that the structure's symmetry forbids.", "The line was fitted to shifts from −1.47 to +2.45 mm/s, so one outside that range may be further off.", "The remaining notes are on the crystal's structure and ground state.", "r²SCAN can give a metal moments that are too large, or that the real one lacks, and can choose the wrong order."], "caution": "The crystal's structure or ground state is in some doubt; see the notes after the results.", "structure": {"cell": {"a": 4.021, "b": 3.989, "c": 15.728}, "sites": [["V", "4e", 0, 0.25, 0.0564], ["V", "4e", 0, 0.25, 0.5644], ["V", "4e", 0, 0.25, 0.807], ["Au", "4e", 0, 0.25, 0.3151], ["N", "4e", 0, 0.25, 0.9328]], "relaxed_in": "r²SCAN", "starting_structure": "a calculated one from the Alexandria database"}, "values": {"sites": {"Au": {"isomer_shift_mm_per_s": null, "quadrupole_splitting_mm_per_s": -1.26, "Vzz_1e21_V_per_m2": -11.8, "asymmetry": 0.16, "Vzz_axis": "along b", "contact_hyperfine_field_T": null}}}, "ground_state": {"method": "r²SCAN", "program": "dft", "energy_above_hull_meV_per_atom": 34, "magnetic_order": "antiferromagnetic"}, "notes_on_the_results": {"notes": ["The parameters are for atoms at rest. Velocities are for the γ ray of 77.3 keV. The splitting has the sign of eQVzz, for the ground level's tabulated quadrupole moment Q of +547 mb (Stone, IAEA, INDC(NDS)-0833, 2021).", "At Au the isomer shift comes out as +4.47 mm/s.", "At Au the calculation gives a contact hyperfine field of size 1.6 T.", "By Löwdin's projections in the DFT code, Au's d orbitals hold 9.55 electrons, and dxy + dx²−y² − (dxz + dyz)/2 − dz² is +0.02, with z along the axis of Vzz. These counts move charge from anions to cations, so they compare only between sites with like neighbours, and to about 0.03 electron. A positive imbalance makes Vzz more positive, but uneven p orbitals, which aren't counted, often outweigh it.", "The isomer shift is against a source in Pt, from the density at the nucleus by a straight line that is fitted to the measured shifts of 12 sites. It misses those by nearly a fifth of their range, so the shift isn't given as a value.", "The remaining notes are on the crystal's structure and ground state.", "The crystal lies 34 meV per atom above another structure of this formula, one from our own calculations in space group Pm-3m."]}, "run_times": {"this_property": ["r²SCAN single point with electric field gradients (10 atoms, 3,087 k-points, spin-polarised): 2.3 min on 16 vCPUs (Intel Xeon).", "r²SCAN single point with electric field gradients on a coarser k-mesh as a check (10 atoms, 1,600 k-points, spin-polarised): 2.2 min on 16 vCPUs (Intel Xeon).", "r²SCAN single point (10 atoms, 800 k-points, spin-polarised): 65 s on 16 vCPUs (AMD EPYC).", "Together these used 89 vCPU-minutes."]}}